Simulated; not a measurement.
{"formula": "Cs2MoBr2Cl4", "space_group": "I4/mmm", "property": "effective masses", "method": {"name": "r²SCAN+U+rVV10 without spin–orbit coupling or phonons, as the bare bands' conductivity masses, averaged over each edge's carriers at 300 K", "program": "The DFT code and BoltzTraP2 26.3.1"}, "notes": ["A carrier's mass is the harmonic mean over directions.", "The distance to the next band is the least at one k-point, among the states within 0.1 eV of the edge.", "Spin–orbit coupling splits a degenerate valence top, and can make the holes' density-of-states mass lighter.", "The moments are held in their order, which a real crystal may have lost at 300 K. Another order, even of nearly the same energy, can halve or double a heavy mass.", "Values are capped at 50 mₑ. A heavier mass is only rough, and the interpolation's noise can make it far too light.", "These masses can depend strongly on the U, and with the same U two codes differed by a quarter in one of our tests. Real carriers in such a crystal may hop as small polarons, which are left out.", "The remaining notes are on the crystal's structure and ground state.", "r²SCAN+U+rVV10 can choose the wrong magnetic order, or give one to a crystal that really has none."], "caution": "Some of these results are doubtful; see the notes after them.", "values": {"electron_mass_mₑ": 3.5, "electron_masses_by_direction_mₑ": {"in the ab plane": 2.3, "along c": "over 50"}, "electron_density_of_states_mass_mₑ": 4.1, "effective_density_of_conduction_states_at_300_K_per_cm3": 2.1e+20, "distance_to_the_next_conduction_band_of_its_spin_eV": 1.13, "hole_mass_mₑ": 4.7, "hole_masses_by_direction_mₑ": {"in the ab plane": 3.5, "along c": 14}, "hole_density_of_states_mass_mₑ": 6.6, "effective_density_of_valence_states_at_300_K_per_cm3": 4.2e+20, "distance_to_the_next_valence_band_of_its_spin_eV": 0.0}, "structure": {"cell": {"a": 7.325, "c": 10.456}, "sites": [["Cs", "4d", 0, 0.5, 0.25], ["Mo", "2a", 0, 0, 0], ["Br", "4e", 0, 0, 0.248], ["Cl", "8h", 0.2304, 0.2304, 0]], "relaxed_in": "r²SCAN+U+rVV10 (U = 2.7 eV on Mo)", "starting_structure": "a calculated one, made by putting other elements into a structure from the Materials Project or the Crystallography Open Database and relaxing it with the learned potential PET-OMat"}, "ground_state": {"method": "r²SCAN+U+rVV10", "program": "dft", "energy_above_hull_meV_per_atom": 0, "magnetic_order": "antiferromagnetic"}, "notes_on_the_results": {"notes": ["Electrons: 2.31 mₑ in the ab plane and 18000 along c, with a harmonic mean of 3.46. Their density-of-states mass, with all bands and valleys, is 4.06 mₑ. At the edge's own wavevector, the next band of its spin lies 1.13 eV higher. Among the states within 0.1 eV of the edge, that vertical distance is no smaller.", "Two bands of one spin meet at the valence top, to within 5 meV.", "The magnetic cell is twice as large as the crystal's primitive cell. That folds the bands, so the next band can be the same one, brought from another wavevector.", "The remaining notes are on the crystal's structure and ground state.", "The gap in r²SCAN+U+rVV10 may be too narrow, but a U on Mo or W can also open a gap in a crystal that is really a metal."], "on_the_method": {"known_error": "We have no test on magnets or on bands as narrow as its electrons' and holes', whose masses depend strongly on the functional and the U, and whose real carriers often hop as small polarons."}}, "run_times": {"this_property": ["r²SCAN+U+rVV10 single point with band energies, 6 runs (18 atoms, 72 k-points, spin-polarised): from 12 s (bands at 18 k-points) to 2.1 min (bands at 320 k-points) on 16 vCPUs, summing to 4.8 min.", "BoltzTraP2, band interpolation and Boltzmann transport (18 atoms, 16 bands, 170 irreducible k-points): 3 s on 4 vCPUs (AMD EPYC).", "Together these used 77 vCPU-minutes."]}}